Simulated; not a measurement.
{"material": "amorphous Sc₂O₃", "defect": "Ge in place of Sc", "method": "These results are calculated by density functional theory, in the hybrid HSE06 unless a key names another functional. The film is modelled by 6 periodic cells, with no surface, which were chosen from 11 for a low energy and a wide gap. First the learned potential PET-MAD-S 1.6 quenched them from the melt at about 300 K/ps, with springs to keep hot anions from pairing. r²SCAN then aged each by keeping whichever of over 100 local disturbances lowered it, and r²SCAN+rVV10 relaxed it to zero stress. Plain r²SCAN then relaxed its atoms once more. Each site is a random Sc atom of a cell. The film only relaxes about the defect, and isn't melted or annealed with it, so an impurity that was there during growth may be bonded otherwise. Our plane-wave PAW DFT code relaxed each charge at fixed volume and spin, first in r²SCAN (500 eV) from distorted starts and from the neighbouring charges' structures, and then in HSE06 (450 eV) from the best of those, at Γ. Spin–orbit coupling and zero-point motion are left out. Charged cells have Kumagai and Oba's correction, and vertical levels that of Gake et al., both in our own code, with the film's dielectric constants from perturbation theory in r²SCAN, at Γ in one to three of its cells.", "known_error": "In our tests, mostly on vacancies, H and main-group guests in oxides and nitrides, a site's thermodynamic level in HSE06 moved by 0.05 eV in VASP at the same structures (root mean square), by 0.2 in a cell four times as large, and by 0.2 with 60% more starts, which moved a mean of six sites by 0.1. Most hardly moved, and a few by 1 eV or more. Those starts moved HSE06's vertical levels by 0.4 eV, and formation energies in both HSE06 and r²SCAN by 0.2, apart from two sites in Si₃N₄. Where we compared them, HSE06's gaps of such cells lay from about 1.5 eV under measured ones (SiO₂ and AlN) to about 1 over (Nb₂O₅), so whether a level near an edge is in a real film's gap isn't settled.", "check_against_measurements": "In HSE06, eleven vertical levels in amorphous oxides were 0.9 eV from measured absorption, photoemission and detrapping energies (root mean square), which misses our bar of 0.6, though an absorption also has the attraction that these leave out. The error in a change was 1.2 eV, against 2.1 for predicting none. HSE06's thermodynamic levels in two silicate glasses failed against redox potentials in melts: under 80% of pairs were in order, and changes were worse than predicting none. A melt compensates each charge and these cells don't, and the errors follow the defect's charge, by about 1 eV for each unit.", "definitions": "A level is the Fermi level at which two relaxed charges are equal in energy, whatever barrier lies between them. A vertical level keeps the atoms of its first charge, and has no attraction between electron and hole. Each method's edges are its own highest filled and lowest empty levels of the same cell with nothing added. They can be tail states, and they and the film's own traps can lie on the miscoordinated atoms that a fast quench leaves. U is the level at which a charge gains an electron less that at which it loses one. It is given only at sites where every carrier is on or beside the defect, and the spin on the Ge changes in both steps with no bond between anions made or broken, so its mean needn't be the difference of the mean levels. A carrier counts as spread if under about half of it lies in a sphere of 15 atoms' volume. So small a cell can't hold a shallow, hydrogen-like state. A state with no unpaired electron is spin-restricted. Each method has its own state of each charge, which is the lowest that it found, except that one with a spread carrier has to be 0.7 eV lower to count, and one with a carrier trapped elsewhere 0.5 eV. Charges that weren't tried can be lower, as the film itself can trap further carriers. A bond is any contact within 0.45 Å of the covalent radii's sum that no third atom bridges at over 80°. Formation energies have the Fermi level at the method's own valence edge, and exchange atoms with Ge and hcp Sc. They leave out what the glass itself gained, where undoing the defect shows a gain. If the Ge held all the change, its formal valence would be the charge plus 3. An atom's spin or share is that in its Voronoi cell.", "charges_tried": ["+1", "0", "−1"], "site": "5 of 6", "place_angstrom": [4.67, 2.43, 9.55], "bonds_of_the_Sc_that_was_there_in_r2scan": "O at 2.04, O at 2.08, O at 2.09, O at 2.09, O at 2.15, O at 2.26 Å", "the_host_cells_atoms_by_number_of_bonds_in_r2scan": {"O": {"3": 8, "4": 53, "5": 2}, "Sc": {"5": 11, "6": 26, "7": 5}}, "structure_before_relaxing_made_from_the_r2scan_host": {"lattice_angstrom": [[10.518, -0.123, 0.108], [-0.118, 10.982, 0.083], [0.105, 0.084, 10.846]], "positions_angstrom": {"O1": [6.5, -0.03, 3.46], "O2": [6.84, 2.67, 5.05], "O3": [3.23, 4.29, 2.77], "O4": [3.95, -0.95, 3.33], "O5": [5.04, 7.86, 0.3], "O6": [5.99, 0.11, 6.39], "O7": [1.18, 1.28, 5.27], "O8": [9.23, 2.09, 10.16], "O9": [8.89, 8.97, 6.63], "O10": [5.4, 5.91, -1.46], "O11": [10.9, 10.58, 10.19], "O12": [6.25, -0.32, 0.74], "O13": [9.0, -0.37, 1.39], "O14": [6.27, 8.39, 5.98], "O15": [8.16, 3.49, 7.5], "O16": [5.26, 9.25, 8.31], "O17": [3.16, 1.71, 8.37], "O18": [5.86, 2.42, 2.44], "O19": [6.55, 3.13, 10.33], "O20": [8.63, 0.66, 7.03], "O21": [10.67, 5.75, 2.15], "O22": [0.53, 10.8, 7.45], "O23": [5.48, 3.18, 7.77], "O24": [0.5, 2.74, 8.07], "O25": [7.52, 6.22, 3.82], "O26": [0.6, 2.98, 2.21], "O27": [2.74, 4.35, 7.74], "O28": [1.46, 2.12, 10.8], "O29": [7.48, 7.95, 8.78], "O30": [11.72, 0.1, 1.99], "O31": [9.42, 0.78, 4.06], "O32": [5.35, 4.83, 4.64], "O33": [3.49, 9.95, 0.95], "O34": [5.79, 8.33, 3.07], "O35": [3.35, 1.62, 3.09], "O36": [3.02, 10.1, 9.26], "O37": [5.55, 5.5, 1.45], "O38": [8.7, 8.67, 3.5], "O39": [9.23, 3.96, 4.58], "O40": [8.34, 5.58, 9.3], "O41": [8.46, 2.61, 1.83], "O42": [0.13, 5.57, 7.64], "O43": [3.38, 10.1, 5.92], "O44": [1.27, 3.91, 5.24], "O45": [11.55, 6.57, 4.77], "O46": [8.19, 5.34, 1.13], "O47": [3.52, 7.18, 3.81], "O48": [-0.1, 8.02, 9.47], "O49": [8.73, 6.26, 6.18], "O50": [6.28, 5.56, 6.9], "O51": [2.6, 6.85, 1.38], "O52": [7.87, 8.06, 0.92], "O53": [2.52, 6.78, 9.68], "O54": [5.7, 11.73, 9.17], "O55": [8.25, 10.55, 9.48], "O56": [1.39, 8.05, 7.1], "O57": [3.48, 4.03, 10.62], "O58": [3.83, 2.79, 5.69], "O59": [3.76, 6.68, 6.73], "O60": [0.93, 9.63, 4.45], "O61": [-0.04, 8.36, 1.3], "O62": [3.76, 12.43, 0.53], "O63": [0.44, 4.79, 10.35], "Sc64": [4.93, 9.73, 10.27], "Sc65": [2.27, 8.16, 5.33], "Sc66": [4.77, 0.51, 2.03], "Sc67": [1.0, 6.9, 11.03], "Sc68": [4.08, 6.03, 10.86], "Sc69": [-0.15, 9.83, 2.69], "Sc70": [2.46, 0.13, 4.19], "Sc71": [1.27, 9.39, 8.56], "Sc72": [10.0, 0.84, 8.66], "Sc73": [1.88, 3.52, 9.44], "Sc74": [7.03, 6.83, 10.56], "Sc75": [2.06, 2.59, 6.62], "Sc76": [2.07, 5.88, 3.12], "Sc77": [4.53, 3.13, 3.89], "Sc78": [4.14, 10.96, 7.67], "Sc79": [3.9, 8.4, 2.1], "Sc80": [8.91, 6.89, 2.31], "Sc81": [9.2, 7.08, 8.05], "Sc82": [5.51, 6.31, 3.33], "Sc83": [9.27, 9.21, -0.13], "Sc84": [2.1, 6.3, 7.84], "Sc85": [7.44, 4.71, 5.33], "Sc86": [7.19, 9.55, 2.24], "Sc87": [7.39, 1.07, 10.39], "Sc88": [6.74, 4.52, 8.58], "Sc89": [9.63, 4.0, 8.81], "Sc90": [10.09, -0.31, 5.8], "Sc91": [7.99, 7.82, 5.19], "Sc92": [5.48, 7.33, 7.62], "Sc93": [4.44, 4.57, 6.56], "Sc94": [2.24, 11.23, 10.89], "Sc95": [7.3, 9.84, 7.71], "Sc96": [10.63, 2.53, 4.25], "Sc97": [6.94, 1.9, 6.86], "Sc98": [2.62, 2.8, 1.51], "Sc99": [7.62, 1.66, 3.51], "Sc100": [6.74, 3.82, 1.28], "Sc101": [9.84, 4.16, 1.33], "Sc102": [5.27, 9.84, 4.9], "Sc103": [-0.06, 5.33, 5.59], "Sc104": [-0.33, 1.41, 0.99], "Ge105": [4.67, 2.43, 9.55]}}, "gap_in_hse06_ev": 5.32, "gap_in_r2scan_ev": 4.04, "levels": [{"charges": "+1/0", "above_valence_edge_in_hse06_ev": 4.11, "below_conduction_edge_in_hse06_ev": 1.21, "above_valence_edge_in_r2scan_ev": 3.21}, {"charges": "0/−1", "above_valence_edge_in_hse06_ev": 2.96, "below_conduction_edge_in_hse06_ev": 2.36, "above_valence_edge_in_r2scan_ev": 2.29}, {"charges": "+1/−1", "above_valence_edge_in_hse06_ev": 3.54, "below_conduction_edge_in_hse06_ev": 1.78, "above_valence_edge_in_r2scan_ev": 2.75}], "vertical_levels": [{"from_charge": "0", "to_charge": "+1", "above_valence_edge_in_hse06_ev": 2.24, "below_conduction_edge_in_hse06_ev": 3.08}, {"from_charge": "0", "to_charge": "−1", "above_valence_edge_in_hse06_ev": 4.82, "below_conduction_edge_in_hse06_ev": 0.5}, {"from_charge": "−1", "to_charge": "0", "above_valence_edge_in_hse06_ev": 1.43, "below_conduction_edge_in_hse06_ev": 3.89}], "u_by_charge_in_hse06_ev": {"0": -1.14}, "states_in_hse06": [{"charge": "+1", "unpaired_electrons": 0, "lowest_of_the_charges_tried_at_fermi_levels": "below 3.54 eV", "formation_energy_in_r2scan_ev": 3.14, "correction_included_in_hse06_ev": 0.06, "bonds_of_the_added_Ge": "O at 1.81, O at 1.83, O at 1.84, O at 1.84, O at 1.93 Å", "unpaired_electrons_tried_in_either_method": [0], "starts": {"HSE06": 1, "r²SCAN": 7}, "largest_force_ev_per_angstrom": 0.018, "relaxed_positions_of_atoms_that_moved_over_0.15_angstrom": {"O3": [3.09, 4.38, 2.91], "O15": [8.16, 3.28, 7.79], "O17": [3.28, 1.74, 8.81], "O18": [5.82, 2.51, 2.59], "O19": [6.43, 3.03, 10.38], "O23": [5.39, 3.09, 8.02], "O30": [11.68, 0.1, 2.21], "O33": [3.54, 10.14, 0.88], "O35": [3.34, 1.73, 2.95], "O43": [3.5, 9.85, 5.96], "O50": [6.31, 5.39, 6.98], "O57": [3.31, 4.26, 10.8], "O59": [3.86, 6.55, 6.83], "O62": [3.98, 12.65, 0.43], "Sc70": [2.28, 0.24, 3.83], "Sc73": [2.04, 3.48, 9.48], "Sc76": [2.0, 6.01, 3.07], "Sc77": [4.41, 3.21, 3.93], "Sc78": [4.25, 10.73, 7.57], "Sc87": [7.55, 1.06, 10.51], "Sc94": [2.43, 11.39, 10.6], "Sc98": [2.59, 2.98, 1.52], "Ge105": [4.9, 2.19, 9.55]}}, {"charge": "0", "unpaired_electrons": 1, "carriers": "on or beside the defect", "formation_energy_in_r2scan_ev": 6.36, "bonds_of_the_added_Ge": "O at 1.85, O at 1.91, O at 1.95, O at 1.97, O at 2.20 Å", "atoms_with_most_spin": [{"atom": "Ge105", "spin": 0.42}, {"atom": "O23", "spin": 0.11, "from_the_added_atom_angstrom": 2.0, "bonds": "Ge at 1.95, Sc at 2.06, Sc at 2.15, Sc at 2.17 Å"}, {"atom": "O17", "spin": 0.1, "from_the_added_atom_angstrom": 1.9, "bonds": "Ge at 1.91, Sc at 2.32, Sc at 2.36, Sc at 2.45, Sc at 2.50 Å"}, {"atom": "O62", "spin": 0.1, "from_the_added_atom_angstrom": 2.0, "bonds": "Ge at 1.97, Sc at 2.10, Sc at 2.17, Sc at 2.25 Å"}], "unpaired_electrons_tried_in_either_method": [1], "starts": {"HSE06": 1, "r²SCAN": 11}, "largest_force_ev_per_angstrom": 0.01, "relaxed_positions_of_atoms_that_moved_over_0.15_angstrom": {"O3": [3.1, 4.35, 2.97], "O15": [8.18, 3.38, 7.63], "O17": [3.19, 1.59, 8.59], "O30": [11.67, 0.13, 2.25], "O31": [9.33, 0.87, 4.2], "O33": [3.52, 10.14, 0.86], "O43": [3.47, 9.92, 5.94], "O44": [1.13, 3.85, 5.39], "O51": [2.56, 7.03, 1.36], "O57": [3.06, 4.41, 10.99], "O62": [3.86, 12.66, 0.44], "Sc70": [2.3, 0.21, 3.89], "Sc73": [2.01, 3.53, 9.53], "Sc78": [4.21, 10.8, 7.6], "Sc94": [2.42, 11.4, 10.56], "Sc98": [2.56, 2.94, 1.56], "Ge105": [4.75, 2.31, 9.43]}}, {"charge": "−1", "unpaired_electrons": 0, "carriers": "on or beside the defect", "lowest_of_the_charges_tried_at_fermi_levels": "above 3.54 eV", "formation_energy_in_r2scan_ev": 8.64, "correction_included_in_hse06_ev": 0.12, "bonds_of_the_added_Ge": "O at 1.88, O at 1.88, O at 1.94, Sc at 2.87 Å", "unpaired_electrons_tried_in_either_method": [0, 2], "starts": {"HSE06": 1, "r²SCAN": 29}, "largest_force_ev_per_angstrom": 0.02, "relaxed_positions_of_atoms_that_moved_over_0.15_angstrom": {"O3": [3.17, 4.32, 2.95], "O17": [3.33, 1.41, 7.72], "O43": [3.43, 9.9, 5.81], "O44": [1.12, 3.85, 5.33], "O54": [5.59, 11.8, 9.09], "O57": [3.03, 4.41, 11.09], "O58": [3.72, 3.06, 5.63], "O62": [3.61, 12.48, 0.71], "Sc73": [1.98, 3.62, 9.62], "Sc78": [4.18, 10.69, 7.52], "Sc87": [7.3, 1.17, 10.31], "Ge105": [4.43, 2.28, 8.97]}}]}